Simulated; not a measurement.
{"formula": "Rb2LaPuSe4", "space_group": "P2/m", "property": "relaxed structure and formation energy", "method": {"name": "r²SCAN+rVV10", "program": "dft", "known_error": "On compounds of Pa to Cm in our tests, with or without rVV10, it missed over 50 measured formation enthalpies by 0.07 to 0.08 eV per atom and 147 volumes by 2.2% on average."}, "notes": ["A learned potential took the relaxation's first steps, and DFT finished it. No distortion of lower symmetry was looked for, except any that an order of spins or orbitals brings, so the crystal may be unstable against one.", "The values with spin–orbit coupling rest on a further run, with no atom moved and the spins started along c. All the others leave it out. With Pa to Cm we haven't tested the coupling's effect on the formation energy against measurement, and it can differ much between functionals and between programs.", "The hull is built from a list of measured and predicted phases of these elements, in the same method. Most of those were relaxed by a learned potential and then loosely by DFT, which in a few left the potential's cell as it was.", "In our tests the cohesive energies of Th to Cm missed by up to 1 eV per atom.", "The density takes Pu's mass number as 244.", "A label such as Rb1 counts that element's sites, in the structure's order.", "The formation energy is relative to bcc Rb, double hcp La, distorted δ-Pu (not its usual form, antiferromagnetic in r²SCAN+rVV10, unlike the real metal) and trigonal Se.", "Our list of phases has no other structure of this formula, so none was compared.", "A partly filled 5f shell has several states in r²SCAN, and a calculation can end in one that is up to 0.1 eV per atom above the lowest, with another gap and another ranking of the magnetic orders.", "The moments on plutonium are the spins alone, without the orbital moment, which opposes the spin and is usually as large or larger. The real moments on plutonium, and their order, may be quite different, or they may vanish. With five 5f electrons plutonium's real moment is about 1 μB at most, and with six it is zero, so a larger spin here doesn't mean a larger real moment.", "Plutonium has no stable isotope, so this crystal is radioactive.", "r²SCAN+rVV10 can choose the wrong magnetic order, or give one to a crystal that really has none."], "caution": "Some of these results are doubtful; see the notes after them.", "values": {"formation_energy_eV_per_atom": -1.954, "energy_above_hull_meV_per_atom": 0, "cohesive_energy_eV_per_atom": 4.5, "band_gap_eV": 0.82, "gap_is_direct": false, "least_direct_gap_eV": 0.88, "density_g_per_cm3": 5.52, "volume_Å3_per_atom": 32.71, "magnetic_order": "ferromagnetic", "kind_of_order_is_decided_in_this_method": false, "net_moment_μB_per_formula_unit": 5.0, "formation_energy_with_spin_orbit_eV_per_atom": -1.942, "band_gap_with_spin_orbit_eV": 0.75, "dimensions_of_bonding": 3, "is_polar": false, "nearest_neighbours_Å": {"Pu–Se": 2.96, "La–Se": 3.01, "Rb–Se": 3.42}, "neighbours": {"Rb1": "6 Se at 3.47 Å [RbSe₆ octahedron, angles 78 to 102°]", "Rb2": "6 Se (4 at 3.42 and 2 at 3.43 Å) [RbSe₆ octahedron, angles 78 to 102°]", "La": "6 Se (4 at 3.01 and 2 at 3.02 Å) [LaSe₆ octahedron, angles 85 to 95°]", "Pu": "6 Se (4 at 2.96 and 2 at 2.97 Å) [PuSe₆ octahedron, angles 85 to 95°]", "Se1": "1 Pu at 2.97 Å, 2 La at 3.01 Å and 3 Rb (2 at 3.42 and 1 at 3.47 Å)", "Se2": "2 Pu at 2.96 Å, 1 La at 3.02 Å and 3 Rb (1 at 3.43 and 2 at 3.47 Å)"}, "lowest_mixture_of_other_formulas": [{"formula": "RbLaSe2", "space_group": "R-3m", "share_of_atoms": 0.5, "formation_energy_eV_per_atom": -2.088, "structure_is_from": "the Materials Project"}, {"formula": "RbPuSe2", "space_group": "R-3m", "share_of_atoms": 0.5, "formation_energy_eV_per_atom": -1.82, "structure_is_by_analogy": true}], "energy_above_that_mixture_meV_per_atom": 0}, "structure": {"cell": {"a": 7.609, "b": 4.374, "c": 8.263, "beta": 107.9}, "sites": [["Rb", "1a", 0, 0, 0], ["Rb", "1e", 0.5, 0.5, 0], ["La", "1f", 0, 0.5, 0.5], ["Pu", "1g", 0.5, 0, 0.5], ["Se", "2m", 0.2403, 0, 0.704], ["Se", "2n", 0.2724, 0.5, 0.2998]], "relaxed_in": "r²SCAN+rVV10", "before_relaxation": {"source": "a calculated one from the Alexandria database", "space_group": "P2/m", "cell": {"a": 7.647, "b": 4.404, "c": 8.365, "beta": 107.76}, "sites": [["Rb", "1a", 0, 0, 0], ["Rb", "1e", 0.5, 0.5, 0], ["La", "1f", 0, 0.5, 0.5], ["Pu", "1g", 0.5, 0, 0.5], ["Se", "2m", 0.2396, 0, 0.7008], ["Se", "2n", 0.2762, 0.5, 0.3047]]}}, "notes_on_the_results": {"notes": ["A run with spin–orbit coupling can settle in several states, so it was started both afresh and from the saved density of a run without the coupling. The two ended 4 meV per Pu atom apart, which is too close to rank. The values with the coupling are those of the start from the density, and the fresh start had a gap of 0.62 eV. These starts can't rule out a still lower state. Each run that read the density was on the DFT code, and its time includes a repeat of the run that saved it.", "Through its 6 Se, La shares edges with 2 La and 4 Pu. Through its 6 Se, Pu shares edges with 4 La and 2 Pu. That count leaves out Rb.", "The magnetic order is undecided, since the lowest states are too close to rank with confidence.", "The band gap is indirect, from Γ to the zone-boundary point k = (0, 0.5, 0). Both edges of the gap belong to the majority spin. The least direct gap within one spin lies at the zone-boundary point k = (0, 0.5, 0). r²SCAN puts the filled 5f levels of plutonium too high and the empty ones too low, so the real gap may be much wider than r²SCAN's. Here k is in the reciprocal axes of the conventional cell."]}, "run_times": {"relaxation_and_ground_state": ["The learned potential PET-OMat, first guess at the structure, which DFT may not use (8 atoms): 7 s on 4 vCPUs (Intel Xeon).", "r²SCAN+rVV10 single point, 7 runs (8 atoms, spin-polarised): from 50 s (48 k-points, light settings) to 1.9 min (60 k-points, light settings) on 4 vCPUs (Intel Xeon), summing to 8.5 min.", "r²SCAN+rVV10 single point, 15 runs (spin-polarised): from 20 s (16 atoms, 24 k-points, light settings) to 9.5 min (32 atoms, 48 k-points) on 16 vCPUs, summing to 32 min.", "r²SCAN+rVV10 relaxation, 6 runs (spin-polarised): from 1.9 min (8 atoms, 140 k-points, 4 steps) to 15 min (32 atoms, 24 k-points, 4 steps) on 16 vCPUs (Intel Xeon), summing to 38 min.", "r²SCAN+rVV10 relaxation (16 atoms, 72 k-points, spin-polarised, 4 steps): 12 min on 32 vCPUs (Intel Xeon).", "r²SCAN+rVV10 single point with band energies, 2 runs (8 atoms, 192 k-points, spin-polarised): 73 s (bands at 10 k-points) and 1.7 min (bands at 162 k-points) on 16 vCPUs (Intel Xeon).", "r²SCAN+rVV10 single point with band energies (8 atoms, 50 k-points, bands at 15 k-points, spin-polarised): 2.0 min on 4 vCPUs (Intel Xeon).", "r²SCAN+rVV10+SOC single point with band energies, 2 runs (8 atoms, 50 k-points): 69 s (bands at 15 k-points) and 5.0 min (with a search for the band edges over many further k-points) on 16 vCPUs.", "r²SCAN+rVV10+SOC single point with band energies (8 atoms, 50 k-points, bands at 15 k-points): 12 min on 4 vCPUs (Intel Xeon).", "Together these used 29 vCPU-hours."]}}